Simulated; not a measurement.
{"film": "HfSi", "face": "HfSi(210)", "precursor": "Hf(N(CH3)2)3Cp", "co_reactants": ["SiH4"], "abbreviations": {"CpH": "cyclopentadiene, C5H6", "Cp": "cyclopentadienyl, C5H5"}, "about": "A calculated cycle of thermal atomic layer deposition (ALD), in growth on one face of the film itself, so it says nothing of nucleation on another material. Its values are calculated, and use a measurement only where they say so. The precursor and the process may never have been tried, and volatility wasn't calculated. * marks an adsorbed species, (g) a gas and (s) a solid. Formulas show which atoms are joined, and no multiple bonds.", "caveat": "In rev-vdW-DF2's tests of this slab with Cl, CO and an adatom, a finer k-mesh than the energies' moved an energy of adsorption by up to 0.004 eV (0.2%), a wider cell (where the site was the same) by 0.009 eV (0.5%), and more held layers by 0.07 eV (4.1%), where the percentages are of those energies' mean size.", "series": ["Thermal ALD on HfSi(210) with SiH4, in which the metal's precursor changes", "Thermal ALD on HfSi(210) from Hf(N(CH3)2)3Cp, in which the co-reactant changes", "Thermal ALD from Hf(N(CH3)2)3Cp and SiH4, in which the film or its face changes"], "conditions": "Hf(N(CH3)2)3Cp at 10 Pa for 2 s, then SiH4 at 100 Pa for 10 s, each followed by 5 s in vacuum.", "method": {"slab": "The slab was cut from the crystal at rev-vdW-DF2's lattice (a = 6.878, b = 3.778, c = 5.234 Å), and is 6.0 Å thick, with its lowest 42% of atoms held and Si outermost. In rev-vdW-DF2 it had the lowest surface energy of 39 endings of 9 low-index faces that aren't polar, each in its smallest cell, at chemical potentials midway between those of the film's equilibria with its two neighbouring solids.", "dft": "Plane-wave PAW DFT in our DFT code. Each adsorbed fragment and each step was calculated alone on a slab about 11 to 14 Å wide. Learned potentials proposed poses and paths, and rev-vdW-DF2 gave the structures and the adsorbates' harmonic vibrations. r²SCAN+rVV10, optB88-vdW and RPBE are single points on those. optB88-vdW is close kin to rev-vdW-DF2, so their agreement shows little. RPBE has no dispersion, and can leave a molecule unbound on those structures, which acts as a false barrier to its landing, so its kinetics means little for bulky precursors.", "network": "The steps were listed by rule: the loss of each ligand, the scissions of small fragments, chosen transfers of H and of ligands, and the ways to volatile products. A step outside that list may be faster. A metal complex or silane that any of our cycles doses is taken only in the pose in which it lands, even where a step makes it on the face. Some have a form that is lower by 0.2 to about 2 eV, so such a step can be far too slow. A larger ligand breaks down only by the one or two routes that a rough search with the learned potential PET-MAD found easiest, and takes H in one order. That choice matters: for one Ru precursor, adding other cycles' carbon fragments cut the growth 7 to 600 times, and the precursor's own deposition thousands of times.", "rates": "Harmonic transition-state theory, on the adsorbates' own modes less a saddle's lowest, with those under 50 cm⁻¹ raised to that, and ideal gases with their full entropy. There's no tunnelling, and equivalent paths count once. Diffusion and a molecule's landing in its adsorbed state are assumed to have no barrier. An atom joins or leaves a solid, with no barrier, as a bare adatom. On a flat face a lone one usually lies well above the solid, so the last ligand may leave more easily at a real step or island. A metal atom can also do so with one of the face's O, as at a kink, and in a further run with one halogen. Either can give etching, which may or may not be real. Where DFT's layers of a compound film's own elements, or of Al or Zn, gather into islands, atoms also pass straight between those and the solids, which can speed etching as well as growth, though a step's values are a lone adatom's. Other atoms first have to leave theirs.", "simulation": "Our own mean-field rate equations, with 15 sites a nm² and nothing fitted to measurements, ran from the clean face for up to 100 cycles. Residues can go on building up for thousands, so even a growth that isn't marked as still changing may later fall, or stop. By-products never return, one with a metal, Si or B but no C or H leaves no faster than its vapour pressure in that functional allows (where it isn't also a reactant, and the calculated solids and 100 Pa of O2 can make it up; RPBE's is often many powers of ten above the others', and can give false etching), and the face keeps its structure. In a cycle, residues stay on top and block the face, and a solid that their chemical potentials favour is only noted. The precursor was also run by itself, on the steps that all its cycles on this face share, and once more with its metal's carbides, nitrides, oxides and phosphides free to grow and one atomic layer of the film within reach. Any carbon of its own can also become graphite, with no barrier, in a third such run, and in no other. In those three its own O, and its N except on a nitride, are crowded as its other fragments are. No other solid has a surface of its own, so the model can miss the growth of an oxide that ends a real window. The cycles ended sooner only where they repeated exactly, or were very slow to integrate. Any others are marked as still changing if their deposit varied by over 5% plus 0.005 atoms a nm² in the last 30, unless they swing. A swing's mean can depend on the time steps. The metal and each calculated compound of the film's two elements can grow, with no barrier to nucleation or to mixing, though a bare metal atom reaches a compound only through its pure solid, and one atomic layer of the earlier film can react in each cycle, or in the whole of a reactant's run by itself. Many windows rest on that depth. Si or B that nothing takes up stays adsorbed, so its dose limits itself by assumption. Bare foreign adatoms that are under 1e-20 a site name no solid, unless the face also holds islands of them, or bare carbon chains.", "crowding": "A fragment's binding weakens as in DFT's layers of it, or of one with the same two or more atoms other than H, and steeply beyond the densest, which a small cell can make too sharp for a large ligand. Any other, and NH3, is raised by the layer's spreading pressure times its van der Waals footprint, and if it's volatile by at most its binding. Any attraction in DFT's layers is left out, unless single atoms gather into islands. A gas with a calculated vapour pressure counts as volatile above 1e-4 Pa, a sharp switch that can itself start or stop the growth. Only this cycle's own layers lend their curves, so another cycle on this face may crowd the same fragment differently. A molecule that may lie on top of the layer takes almost no room, so one that evaporates slowly can pile up past a layer. A metal complex's saddle is raised as its reactants are, and any other by the mean of its two sides. There are no hydrogen bonds between unlike species, so NH3 and H2O are hindered too much. In 5678 of our rev-vdW-DF2 calculations of a fragment or a saddle in a layer of another, made after this rule was chosen, the mean rise was 0.52 eV, and 0.80 eV by this rule, whose mean error was 0.50 eV (77% of the rises' mean size). 40% of those layers were of O, CO, Cl or F, and 75% on pure metals. A full layer can jam, since a step's products need their whole size in it, which can give a false lack of growth. Growth can be very sensitive to those sizes: making one residue 7% smaller cut one cycle's a hundredfold, and giving fragments that differ only in H their own sizes, in place of one, moved some onsets by over 200 K, in several functionals alike. The model also assumes that H crowds only H, that bare metal atoms crowd only each other, that a co-reactant's own O, N, halogen, Si, B, Al or Zn species crowd only each other (but for O beside a halide or oxide precursor), and that all the rest crowd each other. In DFT's layers those groups do crowd each other. The assumption stands in for a real layer's defects and for reactions on top of it, so the groups' amounts can add up to more than a real face holds. One further run has a single group. Where a layer was calculated in two cells, and its lone fragment binds more strongly in the wider one than in the narrower, that gain is left out, as is any smaller repulsion."}, "checks_against_measurements": ["This model missed our pass mark against published processes (70% of each outcome right, and temperatures within 50 K, better than guessing their median and 75% in order). So did an earlier version, whose cases guided its changes. It ran at its own doses, on flat faces, and is fitted to no case, but wasn't built blind to any. Growth counted, self-limited or not, at any temperature that the paper tried, unless one foreign solid stayed favoured. The figures are rev-vdW-DF2's. Its new cases are too few for a pass. Of 6 processes that grew the metal, it grew it in 3, but all of those are just old cases with one more dose. In 6 that grew an oxide or a nitride, it grew no metal, but nothing else either. For 7 precursors, its temperatures of decomposition were a mean 219 K from the published ones (42% of the absolute temperature; +162 K with its sign), or 120 K (23%; +40 K) if their carbon can become graphite, against 85 K for guessing their median. Many of the published ones are only upper bounds, and one is disputed. On the old cases, which are no test of the changes, it grew the metal in 19 of the 24 that did (RPBE in 4, and rev-vdW-DF2 in 2 if every adsorbate crowds every other), and wrongly in 3 of the 11 that didn't. It was off by 78 K (16%; +58 K) in 18 lowest reported temperatures of growth, against 47 K for guessing, and by 267 K (50%; +255 K) in 8 of decomposition, or 126 K (24%; +37 K) with graphite, against 86 K. Temperatures outside 50 to 650 °C count as those ends, and without graphite 9 of the 15 precursors didn't decompose below 650 °C. Most of the processes that grew the metal burn the ligands of Ru, Rh or Ir, and none confirms the model's growth from a chloride, or of a silicide or an aluminide.", "The model also missed our pass mark on published processes for Co, Cu, Ni, Pt, W and four nitrides, with no silicide or aluminide among them. They were listed beforehand, but the model was then changed after runs on closely related cycles, and a few weren't calculated. In rev-vdW-DF2 it grew the metal in 13 of 15 that did (7 if every adsorbate crowds every other, and 4 in RPBE), though two of those were only a Cu precursor's own decomposition. The count stayed at 13 until more of nitrogen's steps were added, which made it 14, but that came after these results had been seen, so the gain is no test. It grew the metal in just 2 of 12 more that had been set aside as poorer tests. It grew a conducting nitride in 2 of 10 that did, and only from 450 °C. Of 28 that gave an oxide, another nitride or nothing, it wrongly grew the conductor in 11 (4 with that crowding), and nothing in 14. With O₂ or O₃ as the only co-reactant, all 12 processes of Co, Cu, Ni and W really gave oxides, but it gave the metal in 7. It was off by a mean 122 K (23% of the absolute temperature; +89 K with its sign) in 11 lowest reported temperatures of growth, most of all on the nitrides, against 79 K for guessing their median. In 11 temperatures of decomposition, many only bounds and none on Cu or Ni, it was off by 264 K (51%; +264 K), or 135 K (26%; +84 K) with graphite, against 66 K. Those figures count as 650 °C the 2 that didn't grow below that, and the 7 that didn't decompose (1 with graphite).", "Against the tabulated enthalpies of 26 whole reactions of 12 precursors (halides, carbonyls and RuO₄), for each molecule of precursor, the mean absolute error was 1.57 eV (47% of the mean size) in rev-vdW-DF2, 1.59 (47%) in r²SCAN+rVV10, 1.94 (57%) in optB88-vdW and 1.76 (52%) in RPBE. Every one was too far uphill in every method, so the methods' spread doesn't show this error. VASP repeated three of them in all but RPBE, and was a further 0.05 to 0.36 eV uphill (2% to 13% of the error). In rev-vdW-DF2, 93 differences between them of over 0.3 eV (5.1 on average) were 15% off, and 95% had the right sign. So rev-vdW-DF2 missed our pass mark (0.5 eV and 15%). For 3 that burn two precursors' ligands, the mean absolute error was 5.53 eV (8.9% of the mean size) in rev-vdW-DF2, 4.46 (7.1%) in r²SCAN+rVV10, 5.67 (9.1%) in optB88-vdW and 4.88 (7.8%) in RPBE. So rev-vdW-DF2 missed our pass mark (the same).", "Against 15 barriers of small molecules on Ru, Rh, Ir and NiAl, derived from measurements (three are those of functionals that match molecular beams, one of them RPBE), the mean absolute error was 0.41 eV (46% of the mean size) in rev-vdW-DF2, 0.50 (55%) in r²SCAN+rVV10, 0.35 (39%) in optB88-vdW and 0.16 (18%) in RPBE. On average rev-vdW-DF2 put the 7 from the gas 0.56 eV (77%) too low, the 5 splittings on the surface 0.29 eV (31%) too low and the 3 recombinations 0.28 eV (22%) too high. In rev-vdW-DF2, 29 differences between them of over 0.2 eV (0.87 on average) were 58% off, and 86% had the right sign. So rev-vdW-DF2 missed our pass mark (0.2 eV and 25%, with differences under 50% off and 85% right in sign). RPBE met it. Trends between faces are barely tested. No measured case had a halogen, a precursor or a large ligand, or was on Mo or a silicide.", "Against 9 binding energies of H, O and small molecules on Ru, Rh and Ir, derived from measurements, the mean absolute error was 0.33 eV (29% of the mean size) in rev-vdW-DF2, 0.49 (43%) in r²SCAN+rVV10, 0.33 (29%) in optB88-vdW and 0.29 (25%) in RPBE. In rev-vdW-DF2, all of them were too strong. RPBE's error is mostly that of NH₃ and two alkanes, which it binds too weakly or not at all. In rev-vdW-DF2, 7 differences between them of over 0.2 eV (0.61 on average) were 25% off, and 100% had the right sign. So rev-vdW-DF2 missed our pass mark (0.2 eV and 25%, with differences under 50% off and 85% right in sign). Trends between faces are barely tested. No measured case had a halogen, a precursor or a large ligand, or was on Mo or a compound."], "this_network": {"fragments": 87, "steps": {"with a saddle": 125, "with no saddle on their lowest proposed path": 2, "with an estimated top": 4}, "layers": 18}, "how_steps_are_given": "Each functional's list is the reaction energy and the barrier (electronic, in eV), and log10 of the rate constant per second at 200, 300 and 400 °C. All are for the bare face, and count from reactants that lie apart, so crowding changes them. A rate is the constant times each reactant's coverage, and a landing's is for one site at its dose's pressure. The bonds and the prefactor are rev-vdW-DF2's, and the prefactor goes with the electronic barrier at 300 °C. The lists of fastest steps rank only scissions, chosen transfers and desorption, and not additions or most other reverse steps, which may be faster.", "cycle": {"simulation": "rev-vdW-DF2's at 400 °C", "outcome": "no growth of HfSi, with solid SiC favoured", "route": "A closed route for one unit of film, which doesn't run at any useful rate. It's pieced together from the commonest steps in any of that simulation's cycles, with a preference for taking up a co-reactant and for ordinary by-products.", "net": {"reaction": "Hf(N(CH3)2)3Cp(g) + SiH4(g) → HfSi(s) + 4 C2H4(g) + 3 HCN(g) + 4 H2(g)", "electronic energy, and free energy at 200, 300 and 400 °C with each gas at 1 bar, in eV": {"rev-vdW-DF2": [8.13, 0.96, -0.33, -1.62], "r²SCAN+rVV10": [8.9, 1.74, 0.44, -0.85], "optB88-vdW": [8.15, 0.98, -0.31, -1.61], "RPBE": [6.34, -0.83, -2.12, -3.41]}, "agreement": "The functionals disagree on the sign at 300 °C, where they differ by up to 2.56 eV, or 320% of its mean size."}, "doses": [{"dose": "Hf(N(CH3)2)3Cp", "sum": "Hf(N(CH3)2)3Cp(g) + 5 C2* + Si* → HfSi(s) + 6 CHCHC* + 3 HCN(g) + 4 H2(g)", "steps": [{"step": "Hf(N(CH3)2)3Cp(g) → Hf(N(CH3)2)3(Cp)*", "rev-vdW-DF2": [-1.62, 0.0, 3.6, 3.6, 3.5], "r²SCAN+rVV10": [-1.8, 0.0, 3.6, 3.6, 3.5], "optB88-vdW": [-1.76, 0.0, 3.6, 3.6, 3.5], "RPBE": [0.55, 0.55, -10.7, -9.4, -8.6]}, {"step": "Hf(N(CH3)2)3(Cp)* → Hf(N(CH3)2)3* + (Cp)*", "note": "Its top is the highest of several saddles.", "rev-vdW-DF2": [-1.59, 0.48, 7.8, 8.7, 9.3], "r²SCAN+rVV10": [-1.55, 0.48, 7.8, 8.7, 9.3], "optB88-vdW": [-1.5, 0.46, 8.0, 8.9, 9.5], "RPBE": [-1.31, 0.61, 6.4, 7.5, 8.3], "bonds_at_the_saddle": "Hf–C 2.45 Å", "log10_prefactor": 12.9}, {"step": "Hf(N(CH3)2)3* → Hf(N(CH3)2)2* + N(CH3)2*", "rev-vdW-DF2": [0.84, 1.38, -0.5, 2.0, 3.8], "r²SCAN+rVV10": [0.99, 1.57, -2.6, 0.3, 2.4], "optB88-vdW": [0.89, 1.34, -0.1, 2.4, 4.1], "RPBE": [0.78, 1.11, 2.3, 4.4, 5.8], "bonds_at_the_saddle": "Hf–N 3.79 Å", "log10_prefactor": 14.1}, {"step": "Hf(N(CH3)2)2* → Hf(CH3NCH2)(N(CH3)2)* + H*", "rev-vdW-DF2": [0.06, 0.65, 7.2, 8.2, 8.9], "r²SCAN+rVV10": [0.03, 0.69, 6.7, 7.8, 8.5], "optB88-vdW": [0.06, 0.69, 6.8, 7.8, 8.6], "RPBE": [0.14, 0.75, 6.1, 7.3, 8.1], "bonds_at_the_saddle": "C–H 1.56 Å", "log10_prefactor": 13.9}, {"step": "Hf(CH3NCH2)(N(CH3)2)* → Hf(N(CH3)2)* + CH3NCH2*", "rev-vdW-DF2": [1.18, 1.65, -3.5, -0.4, 1.8], "r²SCAN+rVV10": [1.4, 1.91, -6.2, -2.7, -0.2], "optB88-vdW": [1.33, 1.68, -3.8, -0.6, 1.6], "RPBE": [1.46, 1.46, -3.0, -0.3, 1.7], "bonds_at_the_saddle": "Hf–N 3.72 Å", "log10_prefactor": 14.1}, {"step": "(Cp)* → cyclo[CCHCHCHCH]* + H*", "rev-vdW-DF2": [0.02, 1.38, -0.3, 1.9, 3.5], "r²SCAN+rVV10": [-0.01, 1.49, -1.5, 0.9, 2.7], "optB88-vdW": [0.13, 1.5, -1.7, 0.8, 2.6], "RPBE": [0.35, 1.67, -3.5, -0.7, 1.3], "bonds_at_the_saddle": "C–H 1.59 Å", "log10_prefactor": 14.0}, {"step": "cyclo[CCHCHCHCH]* → CHCHCHCHC*", "rev-vdW-DF2": [0.33, 1.84, -5.3, -2.0, 0.4], "r²SCAN+rVV10": [0.29, 1.92, -6.0, -2.6, -0.2], "optB88-vdW": [0.33, 1.85, -5.3, -2.0, 0.3], "RPBE": [0.52, 1.93, -6.1, -2.7, -0.3], "bonds_at_the_saddle": "C–C 2.06 Å", "log10_prefactor": 14.2}, {"step": "CHCHCHCHC* → CHCHCHC* + CH*", "rev-vdW-DF2": [0.11, 1.11, 1.9, 3.9, 5.2], "r²SCAN+rVV10": [0.07, 1.13, 1.7, 3.7, 5.1], "optB88-vdW": [0.1, 1.11, 1.8, 3.8, 5.2], "RPBE": [0.13, 1.18, 1.1, 3.2, 4.7], "bonds_at_the_saddle": "C–C 2.24 Å", "log10_prefactor": 13.6}, {"step": "Hf(N(CH3)2)* → Hf(CH3NCH2)* + H*", "rev-vdW-DF2": [0.21, 0.85, 6.1, 7.5, 8.5], "r²SCAN+rVV10": [0.22, 0.9, 5.6, 7.1, 8.1], "optB88-vdW": [0.23, 0.85, 6.2, 7.6, 8.5], "RPBE": [0.03, 0.59, 8.9, 9.8, 10.5], "bonds_at_the_saddle": "C–H 1.64 Å", "log10_prefactor": 15.0}, {"step": "Hf(CH3NCH2)* → Hf* + CH3NCH2*", "rev-vdW-DF2": [1.04, 1.27, -1.5, 0.9, 2.5], "r²SCAN+rVV10": [1.3, 1.51, -4.0, -1.3, 0.7], "optB88-vdW": [1.11, 1.31, -2.0, 0.5, 2.2], "RPBE": [1.51, 1.75, -6.6, -3.4, -1.1], "bonds_at_the_saddle": "Hf–N 3.95 Å", "log10_prefactor": 12.0}, {"step": "CHCHCHC* → CHCHC* + CH*", "rev-vdW-DF2": [0.25, 1.31, -0.2, 2.1, 3.7], "r²SCAN+rVV10": [0.22, 1.42, -1.5, 1.1, 2.9], "optB88-vdW": [0.21, 1.28, 0.1, 2.4, 4.0], "RPBE": [0.33, 1.44, -1.6, 0.9, 2.8], "bonds_at_the_saddle": "C–C 2.10 Å", "log10_prefactor": 13.6}, {"step": "N(CH3)2* → CH3NCH2* + H*", "rev-vdW-DF2": [0.18, 0.87, 4.3, 5.6, 6.6], "r²SCAN+rVV10": [0.19, 0.95, 3.5, 5.0, 6.0], "optB88-vdW": [0.33, 0.95, 3.4, 4.9, 6.0], "RPBE": [0.66, 1.19, 0.9, 2.8, 4.2], "bonds_at_the_saddle": "C–H 1.74 Å", "log10_prefactor": 13.3}, {"step": "CH3NCH2* → CH3NCH* + H*", "times": "3", "rev-vdW-DF2": [0.09, 0.56, 8.5, 9.3, 9.9], "r²SCAN+rVV10": [0.09, 0.59, 8.2, 9.1, 9.7], "optB88-vdW": [0.06, 0.58, 8.2, 9.1, 9.8], "RPBE": [0.17, 0.65, 7.5, 8.6, 9.3], "bonds_at_the_saddle": "C–H 1.64 Å", "log10_prefactor": 14.3}, {"step": "CH3NCH* → CH3N* + CH*", "times": "3", "rev-vdW-DF2": [-0.93, 0.99, 3.5, 5.2, 6.5], "r²SCAN+rVV10": [-1.05, 1.03, 3.0, 4.9, 6.1], "optB88-vdW": [-0.97, 0.98, 3.5, 5.3, 6.5], "RPBE": [-0.9, 2.5, 4.4, 5.8], "bonds_at_the_saddle": "C–N 2.01 Å", "log10_prefactor": 13.9}, {"step": "CH3N* → CH2N* + H*", "times": "3", "rev-vdW-DF2": [0.57, 0.92, 4.2, 5.7, 6.7], "r²SCAN+rVV10": [0.62, 0.99, 3.5, 5.0, 6.2], "optB88-vdW": [0.6, 0.99, 3.5, 5.0, 6.2], "RPBE": [0.74, 2.5, 4.3, 5.5], "bonds_at_the_saddle": "C–H 1.73 Å", "log10_prefactor": 13.7}, {"step": "CH2N* → HCN* + H*", "times": "3", "rev-vdW-DF2": [0.64, 1.17, 2.4, 4.4, 5.7], "r²SCAN+rVV10": [0.63, 1.28, 1.2, 3.4, 4.9], "optB88-vdW": [0.73, 1.21, 2.0, 4.0, 5.4], "RPBE": [0.77, 1.21, 2.0, 4.0, 5.4], "bonds_at_the_saddle": "C–H 1.55 Å", "log10_prefactor": 14.7}, {"step": "HCN* → HCN(g)", "times": "3", "rev-vdW-DF2": [1.78, 1.78, -1.5, 1.7, 4.0], "r²SCAN+rVV10": [1.94, 1.94, -3.2, 0.4, 2.8], "optB88-vdW": [1.68, 1.68, -0.4, 2.6, 4.7], "RPBE": [0.96, 0.96, 7.3, 9.0, 10.2], "log10_prefactor": 17.4}, {"step": "C2* + H* → CHC*", "times": "5", "rev-vdW-DF2": [-0.2, 0.82, 4.8, 6.3, 7.4], "r²SCAN+rVV10": [-0.22, 0.89, 4.1, 5.7, 6.9], "optB88-vdW": [-0.2, 0.8, 5.0, 6.5, 7.5], "RPBE": [-0.35, 0.82, 4.8, 6.3, 7.4], "bonds_at_the_saddle": "C–H 1.87 Å", "log10_prefactor": 13.5}, {"step": "CHC* + CH* → CHCHC*", "times": "5", "rev-vdW-DF2": [-0.7, 0.97, 2.8, 4.6, 5.9], "r²SCAN+rVV10": [-0.64, 1.12, 1.2, 3.3, 4.8], "optB88-vdW": [-0.69, 0.97, 2.8, 4.6, 5.9], "RPBE": [-0.67, 0.95, 3.0, 4.8, 6.1], "bonds_at_the_saddle": "C–C 2.09 Å", "log10_prefactor": 13.2}, {"step": "2 H* → H2*", "times": "4", "rev-vdW-DF2": [0.09, 0.67, 6.5, 7.7, 8.6], "r²SCAN+rVV10": [0.1, 0.71, 6.1, 7.4, 8.3], "optB88-vdW": [0.05, 0.66, 6.6, 7.8, 8.6], "RPBE": [-0.03, 0.62, 7.1, 8.2, 9.0], "bonds_at_the_saddle": "H–H 1.29 Å", "log10_prefactor": 13.6}, {"step": "H2* → H2(g)", "times": "4", "rev-vdW-DF2": [0.38, 0.38, 11.0, 11.6, 11.9], "r²SCAN+rVV10": [0.44, 0.44, 10.4, 11.1, 11.5], "optB88-vdW": [0.37, 0.37, 11.2, 11.7, 12.1], "RPBE": [0.18, 0.18, 13.0, 13.1, 13.1], "log10_prefactor": 14.9}, {"step": "Hf* → Hf(s)", "reaction_energy_eV": {"rev-vdW-DF2": -1.46, "r²SCAN+rVV10": -1.71, "optB88-vdW": -1.49, "RPBE": -1.51}}, {"step": "Hf(s) + Si* → HfSi(s)", "reaction_energy_eV": {"rev-vdW-DF2": -1.74, "r²SCAN+rVV10": -1.95, "optB88-vdW": -1.7, "RPBE": -1.73}}]}, {"dose": "SiH4", "sum": "6 CHCHC* + SiH4(g) → 4 C2H4(g) + 5 C2* + Si*", "steps": [{"step": "CHCHC* → CHC* + CH*", "times": "6", "rev-vdW-DF2": [0.7, 1.68, -3.4, -0.3, 1.8], "r²SCAN+rVV10": [0.64, 1.76, -4.2, -1.1, 1.2], "optB88-vdW": [0.69, 1.66, -3.2, -0.2, 1.9], "RPBE": [0.67, 1.62, -2.7, 0.2, 2.2], "bonds_at_the_saddle": "C–C 2.09 Å", "log10_prefactor": 14.4}, {"step": "SiH4(g) → SiH4*", "rev-vdW-DF2": [-1.21, 0.0, 5.2, 5.1, 5.1], "r²SCAN+rVV10": [-1.31, 0.0, 5.2, 5.1, 5.1], "optB88-vdW": [-1.14, 0.0, 5.2, 5.1, 5.1], "RPBE": [-0.58, 0.0, 5.2, 5.1, 5.1]}, {"step": "CHC* → C2* + H*", "times": "2", "rev-vdW-DF2": [0.2, 1.01, 3.7, 5.4, 6.6], "r²SCAN+rVV10": [0.22, 1.11, 2.7, 4.5, 5.9], "optB88-vdW": [0.2, 1.0, 3.8, 5.5, 6.7], "RPBE": [0.35, 1.17, 2.1, 4.0, 5.4], "bonds_at_the_saddle": "C–H 1.87 Å", "log10_prefactor": 14.3}, {"step": "SiH4* → SiH3* + H*", "rev-vdW-DF2": [-0.03, 0.19, 11.7, 11.9, 12.2], "r²SCAN+rVV10": [-0.05, 0.22, 11.4, 11.7, 12.0], "optB88-vdW": [0.04, 0.22, 11.4, 11.8, 12.0], "RPBE": [0.07, 0.23, 11.3, 11.7, 11.9], "bonds_at_the_saddle": "Si–H 1.89 Å", "log10_prefactor": 13.7}, {"step": "SiH3* → SiH2* + H*", "rev-vdW-DF2": [0.03, 0.23, 11.2, 11.6, 11.8], "r²SCAN+rVV10": [0.08, 0.27, 10.9, 11.3, 11.6], "optB88-vdW": [0.03, 0.26, 10.9, 11.3, 11.6], "RPBE": [0.07, 0.25, 11.0, 11.4, 11.6], "bonds_at_the_saddle": "Si–H 1.98 Å", "log10_prefactor": 13.6}, {"step": "SiH2* → SiH* + H*", "rev-vdW-DF2": [0.29, 0.57, 7.9, 8.9, 9.6], "r²SCAN+rVV10": [0.37, 0.62, 7.4, 8.5, 9.2], "optB88-vdW": [0.31, 0.6, 7.6, 8.6, 9.3], "RPBE": [0.38, 0.58, 7.8, 8.8, 9.5], "bonds_at_the_saddle": "Si–H 2.15 Å", "log10_prefactor": 13.9}, {"step": "SiH* → Si* + H*", "rev-vdW-DF2": [-0.11, 0.29, 10.8, 11.2, 11.5], "r²SCAN+rVV10": [-0.16, 0.29, 10.7, 11.1, 11.5], "optB88-vdW": [-0.02, 0.39, 9.7, 10.3, 10.8], "RPBE": [-0.07, 0.35, 10.1, 10.7, 11.1], "bonds_at_the_saddle": "Si–H 1.92 Å", "log10_prefactor": 13.7}, {"step": "CH* → C* + H*", "times": "6", "rev-vdW-DF2": [0.78, 1.69, -3.8, -0.9, 1.2], "r²SCAN+rVV10": [0.95, 1.84, -5.4, -2.1, 0.1], "optB88-vdW": [0.75, 1.73, -4.2, -1.2, 0.9], "RPBE": [1.01, 1.78, -4.7, -1.6, 0.6], "bonds_at_the_saddle": "C–H 1.79 Å", "log10_prefactor": 14.0}, {"step": "CHC* + H* → CH2C*", "times": "4", "rev-vdW-DF2": [-0.57, 0.47, 8.1, 9.0, 9.6], "r²SCAN+rVV10": [-0.55, 0.57, 7.1, 8.2, 8.9], "optB88-vdW": [-0.65, 0.48, 8.1, 9.0, 9.6], "RPBE": [-0.74, 0.47, 8.2, 9.1, 9.7], "bonds_at_the_saddle": "C–H 1.67 Å", "log10_prefactor": 13.2}, {"step": "CH2C* + H* → CH2CH*", "times": "4", "rev-vdW-DF2": [-0.22, 0.62, 6.6, 7.7, 8.5], "r²SCAN+rVV10": [-0.26, 0.67, 6.1, 7.3, 8.2], "optB88-vdW": [-0.21, 0.65, 6.3, 7.5, 8.4], "RPBE": [-0.28, 0.61, 6.7, 7.8, 8.6], "bonds_at_the_saddle": "C–H 1.73 Å", "log10_prefactor": 13.2}, {"step": "CH2CH* + H* → C2H4*", "times": "4", "rev-vdW-DF2": [0.14, 0.88, 4.1, 5.8, 6.9], "r²SCAN+rVV10": [0.18, 0.95, 3.4, 5.1, 6.4], "optB88-vdW": [0.04, 0.87, 4.2, 5.8, 7.0], "RPBE": [-0.18, 0.83, 4.6, 6.2, 7.3], "bonds_at_the_saddle": "C–H 1.66 Å", "log10_prefactor": 13.5}, {"step": "C2H4* → C2H4(g)", "times": "4", "rev-vdW-DF2": [0.83, 0.83, 7.2, 8.6, 9.5], "r²SCAN+rVV10": [0.89, 0.89, 6.6, 8.1, 9.1], "optB88-vdW": [0.85, 0.85, 7.0, 8.4, 9.3], "RPBE": [0.27, 0.27, 13.0, 13.1, 13.1], "log10_prefactor": 15.9}, {"step": "2 C* → C2*", "times": "3", "rev-vdW-DF2": [-0.84, 0.83, 4.7, 6.2, 7.3], "r²SCAN+rVV10": [0.84, 4.5, 6.1, 7.2], "optB88-vdW": [-0.7, 0.85, 4.5, 6.1, 7.1], "RPBE": [0.67, 6.4, 7.6, 8.4], "bonds_at_the_saddle": "C–C 2.42 Å", "log10_prefactor": 13.5}]}]}, "competing_reactions": {"fastest_steps_of_each_reactant_and_ligand": {"Hf(N(CH3)2)3(Cp)*": [{"step": "Hf(N(CH3)2)3(Cp)* → Hf(N(CH3)2)3* + (Cp)*", "values": "as above"}, {"step": "Hf(N(CH3)2)3(Cp)* → Hf(N(CH3)2)2(Cp)* + N(CH3)2*", "note": "Its top is the highest of several saddles.", "rev-vdW-DF2": [-1.54, 0.35, 8.0, 8.7, 9.2], "r²SCAN+rVV10": [-1.56, 0.35, 8.0, 8.7, 9.2], "optB88-vdW": [-1.45, 0.37, 7.8, 8.5, 9.0], "RPBE": [-1.14, 0.63, 5.0, 6.2, 7.1], "bonds_at_the_saddle": "Hf–N 3.20 Å", "log10_prefactor": 11.8}, {"step": "Hf(N(CH3)2)3(Cp)* → Hf(cyclo[CCHCHCHCH])(N(CH3)2)3* + H*", "rev-vdW-DF2": [-1.24, 0.72, 6.7, 7.7, 8.5], "r²SCAN+rVV10": [-1.21, 0.78, 6.1, 7.3, 8.1], "optB88-vdW": [-1.05, 0.81, 5.7, 7.0, 7.8], "RPBE": [-0.39, 1.14, 2.2, 4.0, 5.3], "bonds_at_the_saddle": "C–H 1.50 Å", "log10_prefactor": 14.1}, {"step": "Hf(N(CH3)2)3(Cp)* → Hf(N(CH3)2)3Cp(g)", "rev-vdW-DF2": [1.62, 1.62, 4.2, 7.1, 9.1], "r²SCAN+rVV10": [1.8, 1.8, 2.3, 5.5, 7.7], "optB88-vdW": [1.76, 1.76, 2.7, 5.8, 8.0], "RPBE": [-0.55, 0.0, 13.0, 13.1, 13.1], "log10_prefactor": 21.3}], "SiH4*": [{"step": "SiH4* → SiH3* + H*", "values": "as above"}, {"step": "SiH4* → SiH4(g)", "rev-vdW-DF2": [1.21, 1.21, 3.8, 5.9, 7.4], "r²SCAN+rVV10": [1.31, 1.31, 2.8, 5.1, 6.7], "optB88-vdW": [1.14, 1.14, 4.6, 6.6, 8.0], "RPBE": [0.58, 0.58, 10.5, 11.5, 12.1], "log10_prefactor": 16.6}], "N(CH3)2*": [{"step": "N(CH3)2* → CH3NCH2* + H*", "values": "as above"}], "(Cp)*": [{"step": "(Cp)* → cyclo[CCHCHCHCH]* + H*", "values": "as above"}]}, "the_precursor_alone": {"about": "One dose and purge of the precursor on the clean face at 400 °C, in rev-vdW-DF2's simulation.", "gases_given_off_less_taken_up_per_nm2": {"H2(g)": 7.7, "Hf(N(CH3)2)3Cp(g)": -0.81, "HCN(g)": 0.13, "CH3NCH2(g)": 0.015, "HN(CH3)2(g)": 0.0057}, "left_on_each_nm2": {"C2*": 2.4, "N*": 2.3, "Hf(cyclo[CCHCHCHCH])*": 0.46, "CHCHC*": 0.41, "CHCHCHC*": 0.091}, "one_of_its_routes": "Hf(N(CH3)2)3Cp(g) → Hf(cyclo[CCHCHCHCH])* + 3 HCN(g) + 8 H2(g) + 3/2 C2*", "steps": [{"step": "Hf(N(CH3)2)3Cp(g) → Hf(N(CH3)2)3(Cp)*", "values": "as above"}, {"step": "Hf(N(CH3)2)3(Cp)* → Hf(N(CH3)2)2(Cp)* + N(CH3)2*", "values": "as above"}, {"step": "Hf(N(CH3)2)2(Cp)* → Hf(N(CH3)2)(Cp)* + N(CH3)2*", "rev-vdW-DF2": [0.41, 2.4, 4.4, 5.7], "r²SCAN+rVV10": [0.54, 1.22, 0.9, 3.2, 4.7], "optB88-vdW": [0.43, 1.05, 2.7, 4.6, 6.0], "RPBE": [0.01, 0.88, 4.5, 6.1, 7.2], "bonds_at_the_saddle": "Hf–N 3.20 Å", "log10_prefactor": 13.9}, {"step": "Hf(N(CH3)2)(Cp)* → Hf(Cp)* + N(CH3)2*", "rev-vdW-DF2": [1.02, 1.66, -4.0, -1.0, 1.2], "r²SCAN+rVV10": [1.18, 1.72, -4.7, -1.5, 0.7], "optB88-vdW": [1.02, 1.61, -3.4, -0.5, 1.6], "RPBE": [0.74, 1.42, -1.5, 1.1, 3.0], "bonds_at_the_saddle": "Hf–N 3.34 Å", "log10_prefactor": 13.6}, {"step": "Hf(Cp)* → Hf(cyclo[CCHCHCHCH])* + H*", "rev-vdW-DF2": [0.33, 0.95, 3.8, 5.4, 6.4], "r²SCAN+rVV10": [0.35, 1.0, 3.3, 4.9, 6.1], "optB88-vdW": [0.44, 1.0, 3.3, 4.9, 6.0], "RPBE": [0.77, 1.07, 2.6, 4.3, 5.5], "bonds_at_the_saddle": "C–H 1.63 Å", "log10_prefactor": 13.7}, {"step": "N(CH3)2* → CH3NCH2* + H*", "times": "3", "values": "as above"}, {"step": "CH3NCH2* → CH3NCH* + H*", "times": "3", "values": "as above"}, {"step": "CH3NCH* → CH3N* + CH*", "times": "3", "values": "as above"}, {"step": "CH3N* → CH2N* + H*", "times": "3", "values": "as above"}, {"step": "CH2N* → HCN* + H*", "times": "3", "values": "as above"}, {"step": "HCN* → HCN(g)", "times": "3", "values": "as above"}, {"step": "2 CH* → C2H2*", "times": "3/2", "rev-vdW-DF2": [-0.03, 1.25, -0.3, 2.0, 3.6], "r²SCAN+rVV10": [0.04, 1.36, -1.5, 1.1, 2.8], "optB88-vdW": [0.06, 1.3, -0.9, 1.5, 3.2], "RPBE": [0.01, 1.3, -0.9, 1.6, 3.3], "bonds_at_the_saddle": "C–C 2.31 Å", "log10_prefactor": 13.0}, {"step": "C2H2* → CHC* + H*", "times": "3/2", "rev-vdW-DF2": [0.55, 1.28, 1.8, 3.9, 5.4], "r²SCAN+rVV10": [0.55, 1.44, 0.1, 2.5, 4.2], "optB88-vdW": [0.54, 1.22, 2.5, 4.5, 5.9], "RPBE": [0.58, 1.33, 1.2, 3.4, 5.0], "bonds_at_the_saddle": "C–H 2.06 Å", "log10_prefactor": 15.2}, {"step": "CHC* → C2* + H*", "times": "3/2", "values": "as above"}, {"step": "2 H* → H2*", "times": "8", "values": "as above"}, {"step": "H2* → H2(g)", "times": "8", "values": "as above"}]}, "by_thermodynamics": {"about": "Each reactant's most favourable overall reaction by itself or with the film, whatever its rate, among the calculated solids and this network's gases, by rev-vdW-DF2's free energy at 300 °C.", "Hf(N(CH3)2)3Cp": {"reaction": "26 HfSi(s) + Hf(N(CH3)2)3Cp(g) → 13 HfSi2(s) + 11 HfC(s) + 3 HfN(s) + 23/2 H2(g)", "electronic energy, and free energy at 200, 300 and 400 °C with each gas at 1 bar, in eV": {"rev-vdW-DF2": [-9.25, -17.76, -18.91, -20.13], "r²SCAN+rVV10": [-8.19, -16.69, -17.85, -19.06], "optB88-vdW": [-10.23, -18.73, -19.89, -21.1], "RPBE": [-3.2, -11.7, -12.86, -14.07]}, "agreement": "The functionals agree on the sign at 300 °C, where they differ by up to 7.03 eV, or 40% of its mean size."}, "SiH4": {"reaction": "HfSi(s) + SiH4(g) → HfSi2(s) + 2 H2(g)", "electronic energy, and free energy at 200, 300 and 400 °C with each gas at 1 bar, in eV": {"rev-vdW-DF2": [-0.3, -0.83, -0.92, -1.03], "r²SCAN+rVV10": [-0.18, -0.71, -0.81, -0.91], "optB88-vdW": [-0.16, -0.69, -0.79, -0.89], "RPBE": [-0.02, -0.55, -0.64, -0.74]}, "agreement": "The functionals agree on the sign at 300 °C, where they differ by up to 0.28 eV, or 35% of its mean size."}}, "decomposition_in_the_gas": {"method": "Single points in Gaussian bases in our DFT code, on PBE0-D3(BJ) structures, for the single steps that a search with the learned potential OrbMol-v2 found likeliest. Saddles have transition-state theory's rates, and bonds that break without one a ceiling, from rejoining at every collision. The rates are for 10 Pa of the vapour in 100 Pa of N2, and are forward ones alone, so less is lost where the products rejoin. Surfaces, chains and routes of several steps aren't counted, and can be far faster. Against 5 measured rates of silanes' and aluminium alkyls' eliminations at high pressure, the rates were off by a mean factor of 18.1 in ωB97M-V, 19.8 in PBE0-D3(BJ) and 86.0 in r²SCAN-D4. As free-energy barriers, in ωB97M-V, 8 differences between them of over 0.2 eV (0.68 on average) were 29% off, and 100% had the right sign. So ωB97M-V missed our pass mark (tenfold, with differences under 50% off and 85% right in sign). No transition metal's rate was checked, nor the slowing at low pressure. These rates aren't in the simulation.", "Hf(N(CH3)2)3Cp": {"fastest_at_400_°C": "Hf(N(CH3)2)3Cp → Hf(CH3NCH2)(N(CH3)2)Cp + HN(CH3)2", "log10 of the calculated channels' forward rate per second at 200, 300 and 400 °C": {"ωB97M-V": [-5.3, -1.1, 1.3], "PBE0-D3(BJ)": [-4.9, -0.8, 2.1], "r²SCAN-D4": [-5.4, -1.2, 1.8], "ωB97M(2)": [-5.5, -1.2, 1.6]}}, "SiH4": {"fastest_at_400_°C": "SiH4 → SiH2 + H2", "doubts": ["This molecule is one of the check's. At 837 °C and high pressure, ωB97M-V's rate for single molecules is 7.4 times too slow."], "log10 of the calculated channels' forward rate per second at 200, 300 and 400 °C": {"ωB97M-V": [-13.9, -9.4, -6.3], "PBE0-D3(BJ)": [-14.8, -10.2, -6.9], "r²SCAN-D4": [-15.2, -10.5, -7.2], "ωB97M(2)": [-14.9, -10.2, -7.0], "CCSD(T)": [-14.4, -9.8, -6.7]}}}}, "simulated_growth": {"about": "Simulated every 25 °C. Growth is the metal's atoms a nm² in the last cycle, and counts from 0.15. It's unlimited, as in chemical vapour deposition, if it's over 30 or if a dose of the precursor by itself still deposits over a quarter as much after 200 to 1,900 s of it, on the shared steps, which lack any traps or routes that this cycle's add. That deposit may then still be changing, by tenfold or more. What one reactant deposits otherwise is named at about that share, and etching is a net loss of the metal. Such rates assume an endless supply of gas. Self-limited growth needn't be saturated, since the cycle may clear the residues that stop a reactant by itself. A window is where growth is self-limited, the metal's share of the deposit is within 9 at.% of the film's, the precursor doesn't go on depositing with its residues, and no foreign solid is named. One is named only if it's favoured at the end of every dose (in unlimited growth, of the precursor's), among the elements and the incomplete set of compounds, nearly all binary, that were calculated. The face also has to hold over one atom a nm² of each of its foreign elements, even if only in whole ligands, so a solid may be favoured within a window too. Of several, the one that gains most for each of its atoms is named, though another may be more stable. All four functionals put every checked deposition from a halide, a carbonyl or RuO4 too far uphill, by about half of its enthalpy's mean size, so a lack of growth, or etching, may be false even where they agree.", "doubt": "The precursor's carbon has no sink in the model's main runs, so any that stays shuts the face, and limits the growth by assumption. A lack of deposition by the precursor alone, or a window's upper end, is therefore no sign that it's stable. In the other limit, if its carbon can also become graphite with no barrier, which may be too easy, the precursor alone first goes on depositing at 575 °C in rev-vdW-DF2. Only bare C atoms and chains become graphite, so any other fragments can jam the face, and delay that by over 100 K.", "rev-vdW-DF2": {"outcomes": {"50 to 650 °C": "no growth of HfSi, with solid SiC favoured"}, "°C": [100, 150, 200, 250, 300, 350, 400], "Hf in a cycle": [0, 0, 0, 0, 0, 0, 0], "Si in a cycle": [0, 0, 0, 0, 0, 0, 0], "Hf from the precursor alone, with no sink for its carbon": [0, 0, 0, 0, 0, 0, 0], "Hf from the precursor alone, if its residues can form solids, and its carbon graphite, with no barrier": [0, 0, 0, 0, 0.0053, 0, 0], "C left in broken ligands by its first dose": [2.0, 2.3, 4.4, 5.0, 7.9, 9.9, 8.7], "at_400_°C_where_the_cycles_give_no_growth": {"left_on_each_nm2": {"Si*": 15, "C2*": 2.8, "N*": 2.1, "Hf(cyclo[CCHCHCHCH])*": 0.47}, "most_limiting_step": "The face is still slowly filling with C, of which the doses remove less than they bring."}}, "r²SCAN+rVV10": {"outcomes": {"50 to 650 °C": "no growth of HfSi, with solid SiC favoured"}, "°C": [100, 150, 200, 250, 300, 350, 400], "Hf in a cycle": [0, 0, 0, 0, 0, 0, 0], "Si in a cycle": [0, 0, 0, 0, 0, 0, 0], "Hf from the precursor alone, with no sink for its carbon": [0, 0, 0, 0, 0, 0, 0], "Hf from the precursor alone, if its residues can form solids, and its carbon graphite, with no barrier": [0, 0, 0, 0, 0, 0, 0], "C left in broken ligands by its first dose": [0.89, 1.1, 1.7, 4.4, 6.5, 10, 10], "at_400_°C_where_the_cycles_give_no_growth": {"left_on_each_nm2": {"Si*": 15, "C2*": 3.2, "N*": 2.5, "Hf(cyclo[CCHCHCHCH])*": 0.71}}}, "optB88-vdW": {"outcomes": {"50 to 650 °C": "no growth of HfSi, with solid SiC favoured"}, "°C": [100, 150, 200, 250, 300, 350, 400], "Hf in a cycle": [0, 0, 0, 0, 0, 0, 0], "Si in a cycle": [0, 0, 0, 0, 0, 0, 0], "Hf from the precursor alone, with no sink for its carbon": [0, 0, 0, 0, 0, 0, 0], "Hf from the precursor alone, if its residues can form solids, and its carbon graphite, with no barrier": [0, 0, 0, 0, 0, 0, 0], "C left in broken ligands by its first dose": [0.99, 1.0, 3.1, 4.7, 12, 13, 12], "at_400_°C_where_the_cycles_give_no_growth": {"left_on_each_nm2": {"Si*": 15, "N*": 2.8, "C2*": 2.7, "Hf(cyclo[CCHCHCHCH])*": 1.0}, "most_limiting_step": "Hf(N(CH3)2)3(Cp)* → Hf(N(CH3)2)3* + (Cp)*, in the dose and purge of Hf(N(CH3)2)3Cp. Its barrier on the bare face is 0.46 eV. Made ten times faster both ways, it raises the growth a few cycles later from 0.00013 to 0.0008, the most of 39 tried that pile up no residue. Over the last 20 of 200 more cycles the mean growth is 0.00089 with that haste, and 0.00014 without."}}, "RPBE": {"outcomes": {"50 to 650 °C": "no growth of HfSi"}, "°C": [100, 150, 200, 250, 300, 350, 400], "Hf in a cycle": [0, 0, 0, 0, 0, 0, 0], "Si in a cycle": [0, 0, 0, 0, 0, 0, 0], "Hf from the precursor alone, with no sink for its carbon": [0, 0, 0, 0, 0, 0, 0], "Hf from the precursor alone, if its residues can form solids, and its carbon graphite, with no barrier": [0, 0, 0, 0, 0, 0, 0], "C left in broken ligands by its first dose": [0, 0, 0, 0, 0, 0, 0], "at_400_°C_where_the_cycles_give_no_growth": {"left_on_each_nm2": {"Si*": 15}}}, "rev-vdW-DF2, if every adsorbate crowds every other": {"50 to 75 °C": "no growth of HfSi, with solid SiC favoured", "100 to 200 °C": "no growth of HfSi, with solid C favoured", "225 to 250 °C": "no growth of HfSi, with solid Si3N4 favoured", "275 to 400 °C": "no growth of HfSi, with solid C favoured", "425 °C": "no growth of HfSi, with solid Si3N4 favoured", "450 °C": "no growth of HfSi, with solid SiC favoured", "475 °C": "no growth of HfSi, with solid C favoured", "500 to 650 °C": "no growth of HfSi"}}, "one_simulated_cycle": {"about": "Cycle 100 of rev-vdW-DF2's simulation at 400 °C, on each nm². Only the largest amounts are given.", "doses": [{"dose": "Hf(N(CH3)2)3Cp", "gases_given_off_less_taken_up": {}, "left_after_its_purge": {"Si*": 15, "C2*": 2.8, "N*": 2.1, "Hf(cyclo[CCHCHCHCH])*": 0.47}, "change_in_solids": {}}, {"dose": "SiH4", "gases_given_off_less_taken_up": {}, "left_after_its_purge": {"Si*": 15, "C2*": 2.8, "N*": 2.1, "Hf(cyclo[CCHCHCHCH])*": 0.47}, "change_in_solids": {}}]}, "simulated_window_up_to_400_°C": {"rev-vdW-DF2": "none", "r²SCAN+rVV10": "none", "optB88-vdW": "none", "RPBE": "none", "agreement": "No functional has one.", "rev-vdW-DF2, if every adsorbate crowds every other": "none"}}